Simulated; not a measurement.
{"formula": "Be3Mn4Ge3O12Se", "space_group": "P-43n", "property": "electric field gradients and quadrupole couplings", "method": {"name": "r²SCAN+U (U = 1.7 eV on Mn)", "program": "dft", "known_error": "In our tests on 74 crystals, none a known magnet or with a U, 83 quadrupole couplings lay typically 10% from the measured ones, but small ones can be far off, and in four salts with nearly degenerate d orbitals Fe's Mössbauer splittings were mostly 1.6 to 3 times too large."}, "notes": ["The gradients are for atoms at rest. Vzz is the tensor's principal value of largest size. A coupling is the size of eQVzz/h, for the isotope's tabulated quadrupole moment Q (Stone, IAEA, INDC(NDS)-0833, 2021).", "The gradients are those of the magnetic state, whose order, uneven filling of the orbitals or slight distortion can give a site a gradient or an asymmetry that the structure's symmetry forbids. Where it makes a site's atoms differ, the largest is given. An NQR line leaves out the hyperfine field of that order, which would split it.", "The remaining notes are on the crystal's structure and ground state.", "In our tests on oxides, the gap in r²SCAN with a U missed measured ones by 0.5 eV on average, and was about as often too wide as too narrow.", "r²SCAN+U can choose the wrong magnetic order, or give one to a crystal that really has none."], "values": {"sites": {"Be": {"Vzz_1e21_V_per_m2": 0.028, "asymmetry": 0.0, "isotope": "9Be", "quadrupole_coupling_size_MHz": 0.036, "highest_NQR_line_MHz": 0.018}, "Mn": {"Vzz_1e21_V_per_m2": -0.46, "asymmetry": 0.0, "Vzz_axis": "along ⟨111⟩", "isotope": "55Mn", "quadrupole_coupling_size_MHz": 3.68, "highest_NQR_line_MHz": 1.1}, "Ge": {"Vzz_1e21_V_per_m2": 0.75, "asymmetry": 0.0, "isotope": "73Ge", "quadrupole_coupling_size_MHz": 3.57, "highest_NQR_line_MHz": 0.595}, "O": {"Vzz_1e21_V_per_m2": 8.29, "asymmetry": 0.69, "isotope": "17O", "quadrupole_coupling_size_MHz": 5.13, "highest_NQR_line_MHz": 1.43}, "Se": {"Vzz_1e21_V_per_m2": 0.138, "asymmetry": 0.02}}}, "structure": {"cell": {"a": 8.516}, "sites": [["Be", "6c", 0.25, 0.5, 0], ["Mn", "8e", 0.1738, 0.1738, 0.1738], ["Ge", "6d", 0.25, 0, 0.5], ["O", "24i", 0.0882, 0.3533, 0.6361], ["Se", "2a", 0, 0, 0]], "relaxed_in": "r²SCAN+U (U = 1.7 eV on Mn)", "starting_structure": "a calculated one from the Materials Project"}, "ground_state": {"method": "r²SCAN+U", "program": "dft", "energy_above_hull_meV_per_atom": 0, "magnetic_order": "antiferromagnetic"}, "notes_on_the_results": {"notes": ["Among the atoms of Mn, Vzz lies along 4 different directions.", "By Löwdin's projections, Mn's d orbitals hold 5.23 electrons, and dxy + dx²−y² − (dxz + dyz)/2 − dz² is −0.03, with z along the axis of Vzz. These counts move charge from anions to cations, so they compare only between sites with like neighbours, and to about 0.03 electron. A positive imbalance makes Vzz more positive, but uneven p orbitals, which aren't counted, often outweigh it."]}, "run_times": {"this_property": ["r²SCAN+U single point with electric field gradients (46 atoms, 54 k-points, spin-polarised): 58 s on 16 vCPUs (AMD EPYC).", "r²SCAN+U single point (46 atoms, 54 k-points, spin-polarised): 91 s on 16 vCPUs (AMD EPYC).", "Together these used 40 vCPU-minutes."]}}